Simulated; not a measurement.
{"formula": "Y2CrMnSi2C", "space_group": "Cm", "property": "magnetocrystalline anisotropy and orbital moments", "method": {"name": "r²SCAN with spin–orbit coupling, in the projected form, by second variation, summed by tetrahedra, without the spins' canting", "program": "dft", "known_error": "On 20 ferromagnetic metals in our tests, given their measured structures and orders, it had the measured easy direction for 16 and the anisotropy constant within a factor of two for 10, but another order can reverse its sign. r²SCAN has no unique form for spins that can tilt. On 60 random magnets with small cells, in the DFT code but with smearing, older PAW data and coarser k-meshes, the spin–orbit part in its multicollinear form, which we trust less, differed from the projected form's by a median of 21%, and had the other sign for 6."}, "notes": ["In the calculated order, spins are opposed in all of the Cr–Mn pairs at 2.72 Å and in none of the Cr–Cr pairs at 3.82 Å. The real crystal's pattern can be another.", "The anisotropy is for 0 K, and includes the dipolar energy. We haven't tested the orbital moments against measurements.", "An element's sites are numbered as they come in the structure.", "The remaining notes are on the crystal's structure and ground state.", "r²SCAN puts the magnetic metals Cr, Fe and Co too low in energy beside many of their compounds, so one that has been made can seem unstable, most of all where that element is among its competing phases.", "r²SCAN can give a metal moments that are too large, or that the real one lacks, and can choose the wrong order."], "structure": {"cell": {"a": 10.852, "b": 3.815, "c": 7.024, "beta": 127.37}, "sites": [["Y", "2a", 0, 0, 0], ["Y", "2a", 0.1377, 0, 0.5794], ["Cr", "2a", 0.3645, 0, 0.2056], ["Mn", "2a", 0.7724, 0, 0.3719], ["Si", "2a", 0.4295, 0, 0.6127], ["Si", "2a", 0.7056, 0, 0.9645], ["C", "2a", 0.567, 0, 0.2895]], "relaxed_in": "r²SCAN", "starting_structure": "a calculated one from the Open Quantum Materials Database"}, "values": {"anisotropy_constant_MJ_per_m3": 0.13, "anisotropy_energy_meV_per_magnetic_atom": 0.047, "easy_axis": "[0.01 0 1]", "hard_axis": "[1 0 0.92]", "direction_is_clear_of_the_k_point_error": true, "orbital_moments_μB": {"spins along [0.01 0 1]": {"Y1": -0.004, "Y2": -0.001, "Cr": -0.015, "Mn": 0.01}, "spins along b": {"Y1": -0.005, "Y2": -0.002, "Cr": -0.019, "Mn": 0.01}}}, "ground_state": {"method": "r²SCAN", "program": "dft", "energy_above_hull_meV_per_atom": 3, "magnetic_order": "ferrimagnetic"}, "notes_on_the_results": {"notes": ["Spin–orbit coupling is added to the collinear state by second variation. In r²SCAN the spin moments within atomic spheres are Cr −1.85, Mn 2.53, Si1 −0.04, Si2 0.04, C 0.03 μB. The magnetic atoms are taken to be those of Cr and Mn.", "The easiest direction is [0.01 0 1]. Spins along b cost 0.047 meV per magnetic atom more, and along [1 0 0.92], the hardest, 0.086. The barrier between the first two is K = 0.131 MJ/m³, to within about 0.049 from the k-points and how they are summed.", "In meV per magnetic atom, the energy along b less that along [0.01 0 1] is made of +0.056 from spin–orbit coupling in second variation with smearing, +0.001 from removing the smearing and −0.010 from the dipolar fields between the atoms (without a sample's shape). Half the change in each element's spin–orbit energy is Y +0.018, Cr +0.004, Mn +0.032, Si +0.001, C +0.001. That splits what two elements cause together equally between them, and would add up to the first part if second order were exact.", "Orbital moments are means over a site's atoms, projected on orthogonalised (Löwdin) atomic orbitals, in second variation, and positive where parallel to the atom's spin.", "The dipolar part is summed over the spin density of the run without spin–orbit coupling. It leaves out each atom's field on itself, taking an atom to be all the points that lie nearest to it.", "In its projected form, r²SCAN sees the spin density only along the direction that is being tested, so a tilt of the spins away from that direction has no exchange field. Symmetry lets the spins cant when they lie along some of these directions. The projected form leaves out the energy of that canting, which can exceed the whole anisotropy, and reverse its sign.", "The finest k-mesh has 9,720 points. The directions' energies are summed on it by tetrahedra, which have no smearing but converge more slowly with the k-mesh. The density, the spin and orbital moments and the elements' shares have a Gaussian smearing of 0.1 eV. The PAW data and the cutoff, of 528 eV, are the defaults of the DFT code."]}, "run_times": {"this_property": ["r²SCAN single point (7 atoms, 360 k-points, spin-polarised): 73 s on 4 vCPUs (Intel Xeon).", "NumPy and SciPy, dipolar sum over the spin density: 6 s on 4 vCPUs (Intel Xeon).", "r²SCAN single point with force-theorem magnetic anisotropy, continued from the converged state, 2 runs (7 atoms, 360 k-points, spin-polarised): 11 min (2,880-point k-mesh for the non-self-consistent bands) and 26 min (9,720-point k-mesh for the non-self-consistent bands) on 4 vCPUs (Intel Xeon).", "Together these used 2.6 vCPU-hours."]}}